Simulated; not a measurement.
{"reaction": "SnMe3(iPr) → SnMe3 + iPr", "what": "Loss of iPr from isopropyltrimethyltin as a radical, in the gas", "ligands": {"Me": "methyl", "iPr": "isopropyl"}, "about": "Each species is calculated as one uncharged molecule in vacuum, in its lowest form found, whatever its form in a real solid, liquid or vapour. Molecules are chosen to fill series, and some have never been made.", "series": ["Loss of iPr from MMe3(iPr) as a radical, in the gas", "Loss of X from SnMe3X as a radical, in the gas", "Loss of iPr from Sn(iPr)Z3 as a radical, in the gas"], "method": {"program": "The DFT code, in Gaussian basis sets, with all electrons and scalar relativity (X2C).", "structures": "Shapes, conformers and spins were searched with the learned potential OrbMol-v2. The lowest few of each spin were then relaxed in PBE0-D3(BJ), which also gave the harmonic vibrations. That used x2c-TZVPPall on C and H, and the energies' basis on other atoms.", "energies": "Single points on those structures, each with a search for lower electronic states, in x2c-TZVPPall (quadruple zeta from K on) with added diffuse functions, and with no counterpoise correction. Open shells are unrestricted, and so is a singlet where that lowers it. Each species has the spin that is lowest in ωB97M-V, which is the main method. ωB97M(2) is a double hybrid.", "CCSD(T)": "On restricted Hartree–Fock orbitals, in x2c-TZVPPall, plus MP2's change on going to x2c-QZVPPall with added diffuse functions. Hf to Hg instead have cc-pwCVTZ-PP and cc-pwCVQZ-PP, with core potentials. The valence is correlated, with any shells just under it, and the rest is frozen. It isn't extrapolated to a complete basis.", "thermal_terms": "An ideal gas at 1 bar, of rigid rotors with PBE0-D3(BJ)'s unscaled harmonic vibrations. The entropy of modes under about 100 cm⁻¹ is damped by Grimme's formula. Only one conformer counts, so entropies and free energies of floppy molecules are rough. All the methods share these terms, and the spin–orbit shift.", "charges_and_bond_orders": "Intrinsic charges and spin populations come from the DFT code's own form of intrinsic atomic orbitals, and bond orders are Wiberg–Mayer indices in similar orbitals.", "spin_orbit_coupling": "Its shift is that of self-consistent two-component PBE0, in a triple-zeta basis with spin–orbit core potentials on heavy atoms. A light degenerate radical has its first-order lowering instead, and a free F, Cl or Br atom has its hydride's shift plus that lowering (an atom's from the DFT code's built-in PBE atom)."}, "check_against_measurements": "On 36 measured main-group bond enthalpies (nearly all to H, halogens or alkyls, and none of them to Ga or In), ωB97M-V is off by a mean of 10 kJ/mol (3.1%), and passes the marks that were set beforehand. Its changes between like molecules are 18% off, and 40 of the 40 clear ones have the right sign. The other methods' mean errors are PBE0-D3(BJ) 4.7% on 39, r²SCAN-D4 5.4% on 39, ωB97M(2) 3.3%, CCSD(T) 3.3% on 38. Cases that the two ωB97M functionals were probably fitted to don't count for those.", "check_of_the_search": "Of 139 random reactions that were searched again, with 2.5 times the effort and other random starts, 0 of 263 species and 2 of 32 saddles came out over 4 kJ/mol lower. The largest fall in a barrier was 41 kJ/mol (13%). The reaction enthalpies moved by a mean of 0.1 kJ/mol (0.04%). That leaves out 1 whose repeat hadn't ended.", "products_less_reactants": {"enthalpy_at_298_K_kJ_per_mol": {"ωB97M-V": 259.3, "PBE0-D3(BJ)": 245.9, "r²SCAN-D4": 226.8, "ωB97M(2)": 267.4, "CCSD(T)": 267.4}, "agreement": "The 5 values agree on its sign. They span 41 kJ/mol, or 16% of ωB97M-V's.", "its_parts_kJ_per_mol": {"ωB97M-V electronic energy": 272.2, "spin–orbit shift": -0.2, "PBE0-D3(BJ) zero-point energy": -15.4, "heating to 298 K": 2.7}, "PBE0-D3(BJ)_entropy_at_298_K_J_per_mol_K": 186, "ωB97M-V_Gibbs_energy_at_1_bar_kJ_per_mol": {"298 K": 204, "500 K": 165, "700 K": 127}, "D3(BJ)_dispersion's_part_of_PBE0's_value_kJ_per_mol": 15.6}, "the_broken_bond_in_PBE0-D3(BJ)": {"ligand": "iPr", "distances_Å": {"Sn–C": 2.17}, "bond_order": 0.83, "relaxed_force_constant_N_per_m": 197, "ligand's_intrinsic_charge_e": -0.27, "ligand's_Bader_charge_e": -0.38, "electronic_energy_to_part_the_unrelaxed_fragments_kJ_per_mol": 293, "their_relaxation_afterwards_kJ_per_mol": {"the rest": -1, "the ligand": -34}}, "ceilings_on_the_rate": {"method": "A rough ceiling, as no path was searched: the equilibrium constant, times the rate at which the two products would rejoin if every collision of hard spheres 5 Å across did so, and at most kT/h. A barrier to rejoining, a change of spin or the need to line up makes the real rate lower, perhaps by powers of ten. It's the forward rate alone, in the high-pressure limit, so a small molecule at a reactor's pressure can be far slower, and a surface far faster. The rates aren't checked against measurements, and an error of 10 kJ/mol changes one 8-fold at 300 °C. The methods share their entropies, whose error can be tenfold too, and isn't in the spread.", "200 °C": {"log10_of_the_rate_per_s": {"ωB97M-V": -9.0, "PBE0-D3(BJ)": -7.5, "r²SCAN-D4": -5.4, "ωB97M(2)": -9.9, "CCSD(T)": -9.9}, "spread_across_methods_in_powers_of_ten": 4.5, "in_ωB97M-V": {"set_by": "the products' parting", "ΔH_kJ_per_mol": 258, "log10_of_the_prefactor_of_exp(−ΔH/RT)_per_s": 19.5}}, "300 °C": {"log10_of_the_rate_per_s": {"ωB97M-V": -4.0, "PBE0-D3(BJ)": -2.8, "r²SCAN-D4": -1.0, "ωB97M(2)": -4.7, "CCSD(T)": -4.7}, "spread_across_methods_in_powers_of_ten": 3.7, "in_ωB97M-V": {"set_by": "the products' parting", "ΔH_kJ_per_mol": 257, "log10_of_the_prefactor_of_exp(−ΔH/RT)_per_s": 19.5}}, "400 °C": {"log10_of_the_rate_per_s": {"ωB97M-V": -0.5, "PBE0-D3(BJ)": 0.5, "r²SCAN-D4": 2.0, "ωB97M(2)": -1.1, "CCSD(T)": -1.1}, "spread_across_methods_in_powers_of_ten": 3.2, "in_ωB97M-V": {"set_by": "the products' parting", "ΔH_kJ_per_mol": 256, "log10_of_the_prefactor_of_exp(−ΔH/RT)_per_s": 19.4}}}, "species": [{"species": "SnMe3(iPr)", "name": "isopropyltrimethyltin", "formula": "C6H16Sn", "spin": "singlet", "starts_relaxed": {"by the learned potential": 24, "by DFT, until clearly higher": 2}, "in_PBE0-D3(BJ)": {"bonds_to_the_centre": [{"ligand": "Me", "count": 3, "distances_Å": {"Sn–C": 2.15}, "bond_order": 0.88, "relaxed_force_constant_N_per_m": 210, "ligand's_intrinsic_charge_e": -0.29}, {"ligand": "iPr", "count": 1, "distances_Å": {"Sn–C": 2.17}, "bond_order": 0.83, "relaxed_force_constant_N_per_m": 197, "ligand's_intrinsic_charge_e": -0.27}], "angles_degrees": {"C–Sn–C": [109, 110]}, "centre's_charge_e": {"intrinsic": 1.15, "Bader": 1.58}, "dipole_moment_D": 0.17, "highest_filled_level_eV": -6.88, "orbital_gap_eV": 6.54, "zero_point_energy_kJ_per_mol": 526.6, "entropy_at_298_K_J_per_mol_K": 474, "strongest_harmonic_infrared_bands_[cm⁻¹,km/mol]": [[530, 62], [775, 166], [3015, 110], [3078, 67], [3105, 55]], "atoms_Å": "Sn 0.000 0.000 0.000; C 1.629 0.387 -1.349; H 1.619 1.431 -1.663; H 2.582 0.178 -0.864; H 1.544 -0.242 -2.236; C -1.864 0.386 -1.001; H -1.906 1.424 -1.333; H -2.703 0.203 -0.328; H -1.970 -0.261 -1.872; C 0.163 1.277 1.723; H 0.153 2.324 1.420; H 1.093 1.078 2.257; H -0.672 1.104 2.402; C -0.030 -3.006 -0.582; C 0.034 -2.078 0.622; C -1.086 -2.367 1.610; H -0.962 -2.872 -1.140; H 0.009 -4.057 -0.274; H 0.795 -2.838 -1.278; H 0.996 -2.220 1.126; H -1.059 -3.411 1.944; H -2.069 -2.203 1.158; H -1.024 -1.737 2.500"}}, {"species": "SnMe3", "name": "trimethyltin", "formula": "C3H9Sn", "spin": "doublet", "⟨S²⟩_in_ωB97M-V": 0.752, "starts_relaxed": {"by the learned potential": 16, "by DFT, until clearly higher": 1}, "in_PBE0-D3(BJ)": {"bonds_to_the_centre": [{"ligand": "Me", "count": 3, "distances_Å": {"Sn–C": 2.164}, "bond_order": 0.91, "relaxed_force_constant_N_per_m": 194, "ligand's_intrinsic_charge_e": -0.28}], "angles_degrees": {"C–Sn–C": [108]}, "centre's_charge_e": {"intrinsic": 0.84, "Bader": 1.14}, "centre's_intrinsic_spin_population": 0.81, "dipole_moment_D": 0.38, "highest_filled_level_eV": -5.3, "orbital_gap_eV": 2.93, "zero_point_energy_kJ_per_mol": 280.2, "entropy_at_298_K_J_per_mol_K": 373, "strongest_harmonic_infrared_bands_[cm⁻¹,km/mol]": [[513, 70], [776, 134], [3052, 39], [3145, 23], [3166, 16]], "atoms_Å": "Sn 0.000 0.000 0.000; C 1.465 -0.328 1.559; H 2.473 -0.183 1.174; H 1.284 0.391 2.361; H 1.377 -1.337 1.961; C -1.965 -0.223 0.880; H -2.063 0.494 1.698; H -2.096 -1.230 1.273; H -2.740 -0.026 0.140; C 0.196 2.050 -0.667; H -0.552 2.279 -1.426; H 0.046 2.709 0.191; H 1.188 2.225 -1.080"}}, {"species": "iPr", "name": "isopropyl radical", "formula": "C3H7", "smiles": "C[CH]C", "spin": "doublet", "⟨S²⟩_in_ωB97M-V": 0.754}], "run_times": ["search over shapes, conformers and spins, with the learned potential OrbMol-v2, 3 runs (10 to 23 atoms): 12 to 152 s each on 4 vCPUs (AMD EPYC, Intel Xeon).", "PBE0-D3(BJ) relaxations and vibrations, in the DFT code (23 atoms): 420 s on 8 vCPUs (AMD EPYC).", "single points in four functionals, with PBE0's charges and bond orders, in the DFT code (23 atoms): 170 s on 8 vCPUs (AMD EPYC).", "PBE0-D3(BJ) relaxations and vibrations, in the DFT code, 2 runs (10 to 13 atoms): 15 to 248 s each on 4 vCPUs (AMD EPYC).", "single points in four functionals, with PBE0's charges and bond orders, in the DFT code, 2 runs (10 to 13 atoms): 28 to 102 s each on 4 vCPUs (AMD EPYC).", "PBE0 single points without and with spin–orbit coupling, in the DFT code (23 atoms): 16 s on 8 vCPUs (AMD EPYC).", "CCSD(T) in a triple-zeta basis, and MP2 in a quadruple-zeta one, in the DFT code (23 atoms): 334 s on 32 vCPUs (AMD EPYC).", "PBE0 single points without and with spin–orbit coupling, in the DFT code, 2 runs (10 to 13 atoms): 13 to 35 s each on 4 vCPUs (AMD EPYC).", "CCSD(T) in a triple-zeta basis, and MP2 in a quadruple-zeta one, in the DFT code (13 atoms): 183 s on 16 vCPUs (AMD EPYC).", "CCSD(T) in a triple-zeta basis, and MP2 in a quadruple-zeta one, in the DFT code (10 atoms): 24 s on 8 vCPUs (AMD EPYC).", "PBE0-D3(BJ) single points of the two unrelaxed fragments, in the DFT code (13 atoms): 6 s on 8 vCPUs (AMD EPYC)."]}